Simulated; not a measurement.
{"formula": "Zr6RuO", "space_group": "P-1", "property": "Bader charges", "method": {"name": "r²SCAN, with Bader's analysis of the density", "program": "our DFT code", "known_error": "In our tests on over 100 crystals, our DFT code's and VASP's mean charges of an element differed by 0.01 e in the median, and by about 0.3 e at most, in perchlorates, where our DFT code's match a calculation with all the electrons."}, "notes": ["Sites are numbered by element in the order of the structure's list, and are given only where an element's atoms differ by 0.05 e or more.", "A Bader charge is not an oxidation state: in a salt it's usually smaller, and in an alloy it also counts how the atoms share the space.", "Our own script averages the atoms' charges, and gives any maximum of the density on a bond between two like atoms of a non-metal or metalloid to those atoms.", "Electrons between the atoms, as in an electride, count as an atom's unless the density has a maximum there."], "values": {"mean_charges_e": {"Zr": 0.68, "Ru": -2.56, "O": -1.49}, "charges_of_unlike_sites_e": {"Zr1": 0.28, "Zr2": 0.74, "Zr3": 1.01}, "mean_basin_volumes_Å3": {"Zr": 18.9, "Ru": 29.5, "O": 10.5}}, "structure": {"cell": {"a": 5.06, "b": 5.727, "c": 5.844, "alpha": 82.19, "beta": 66.29, "gamma": 89.6}, "sites": [["Zr", "2i", 0.098, 0.633, 0.762], ["Zr", "2i", 0.2611, 0.171, 0.4872], ["Zr", "2i", 0.4272, 0.7184, 0.1506], ["Ru", "1a", 0, 0, 0], ["O", "1h", 0.5, 0.5, 0.5]], "relaxed_in": "r²SCAN", "starting_structure": "a calculated one from the Alexandria database"}, "ground_state": {"method": "r²SCAN", "program": "our DFT code", "energy_above_hull_meV_per_atom": 56, "magnetic_order": "none"}, "run_times": {"this_property": ["Our DFT code, r²SCAN single point with Bader charges (8 atoms, 640 k-points): 25 s on 16 vCPUs (AMD EPYC)."]}}